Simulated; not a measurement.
{"formula": "BiMnO3", "space_group": "C2/c", "property": "electric field gradients and quadrupole couplings", "method": {"name": "r²SCAN+U (U = 1.7 eV on Mn)", "program": "dft", "known_error": "In our tests on 74 crystals, none a known magnet or with a U, 83 quadrupole couplings lay typically 10% from the measured ones, but small ones can be far off, and in four salts with nearly degenerate d orbitals Fe's Mössbauer splittings were mostly 1.6 to 3 times too large."}, "notes": ["The gradients are for atoms at rest. Vzz is the tensor's principal value of largest size. A coupling is the size of eQVzz/h, for the isotope's tabulated quadrupole moment Q (Stone, IAEA, INDC(NDS)-0833, 2021, and for Bi arXiv:2503.19488). A site's number counts its element's sites in the structure's order. The gradients are calculated with harder PAW data than usual, which can change the gradients at elements other than Bi by about a tenth.", "Spin–orbit coupling is left out, which can move the gradients at and beside Bi. In our tests it moved some heavy elements' by next to nothing, and Bi's in Bi₂Se₃ by over half.", "The gradients are those of the magnetic state, whose order, uneven filling of the orbitals or slight distortion can give a site a gradient or an asymmetry that the structure's symmetry forbids. Where it makes a site's atoms differ, the largest is given. An NQR line leaves out the hyperfine field of that order, which would split it.", "The remaining notes are on the crystal's structure and ground state.", "In our tests on oxides, the gap in r²SCAN with a U missed measured ones by 0.5 eV on average, and was about as often too wide as too narrow.", "r²SCAN+U can choose the wrong magnetic order, or give one to a crystal that really has none."], "caution": "Some of these results are doubtful; see the notes after them.", "structure": {"cell": {"a": 9.583, "b": 5.634, "c": 9.891, "beta": 110.74}, "sites": [["Bi", "8f", 0.1366, 0.2161, 0.6261], ["Mn", "4c", 0.25, 0.25, 0], ["Mn", "4e", 0, 0.2133, 0.25], ["O", "8f", 0.0981, 0.1732, 0.0812], ["O", "8f", 0.147, 0.0453, 0.8358], ["O", "8f", 0.1465, 0.4325, 0.3684]], "relaxed_in": "r²SCAN+U (U = 1.7 eV on Mn)", "starting_structure": "a calculated one from the Materials Project"}, "values": {"sites": {"Bi": {"Vzz_1e21_V_per_m2": -39.0, "asymmetry": 0.29, "Vzz_axis": "at 45° to its shortest bond (to O)", "isotope": "209Bi", "quadrupole_coupling_size_MHz": 398, "highest_NQR_line_MHz": 65.8}, "Mn1": {"Vzz_1e21_V_per_m2": 1.1, "asymmetry": 0.35, "isotope": "55Mn", "quadrupole_coupling_size_MHz": 8.79, "highest_NQR_line_MHz": 2.58}, "Mn2": {"Vzz_1e21_V_per_m2": 1.92, "asymmetry": 0.98, "isotope": "55Mn", "quadrupole_coupling_size_MHz": 15.3, "highest_NQR_line_MHz": 4.06}, "O1": {"Vzz_1e21_V_per_m2": -4.8, "asymmetry": 0.53, "isotope": "17O", "quadrupole_coupling_size_MHz": 2.97, "highest_NQR_line_MHz": 0.849}, "O2": {"Vzz_1e21_V_per_m2": -5.46, "asymmetry": 0.6, "isotope": "17O", "quadrupole_coupling_size_MHz": 3.38, "highest_NQR_line_MHz": 0.957}, "O3": {"Vzz_1e21_V_per_m2": -5.11, "asymmetry": 0.54, "isotope": "17O", "quadrupole_coupling_size_MHz": 3.16, "highest_NQR_line_MHz": 0.903}}}, "ground_state": {"method": "r²SCAN+U", "program": "dft", "energy_above_hull_meV_per_atom": 23, "magnetic_order": "ferromagnetic"}, "notes_on_the_results": {"notes": ["By Löwdin's projections, Bi's p orbital along the axis of Vzz holds 0.62 electrons, and the two across it 0.53 each on average. These counts move charge from anions to cations, so they compare only between sites with like neighbours, and to about 0.03 electron. In our tests an imbalance of under 0.2 electron followed the gradient poorly.", "Where the asymmetry is near 1, Vzz's sign and axis say little.", "The remaining notes are on the crystal's structure and ground state.", "The crystal's relaxation began in space group Cc with 20 atoms in the primitive cell, and ended within 0.03 Å of the higher symmetry of space group C2/c.", "The electrons with a U may settle in several states, and this is the lowest that a search found in this cell."]}, "run_times": {"this_property": ["r²SCAN+U single point with electric field gradients (20 atoms, 192 k-points, spin-polarised, 800 eV cutoff): 2.4 min on 16 vCPUs (AMD EPYC).", "r²SCAN+U single point (20 atoms, 192 k-points, spin-polarised): 71 s on 16 vCPUs (AMD EPYC).", "Together these used 58 vCPU-minutes."]}}